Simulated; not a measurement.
{"title": "SiH₂(g) → SiH₂*, at neighbouring atoms of two dimers in one row (bare Ge and bare Ge) on Si(001)-2×1", "sort": "addition to dangling bonds", "process": "epitaxy on Si from the vapour, or its doping, pretreatment or contamination", "equation": "SiH₂(g) → SiH₂*", "surface": "Si(001)-2×1: rows of dimers, eight to a cell. It is clean. The site is neighbouring atoms of two dimers in one row (Ge and Ge), which are bare. In the equation, * marks a group on the surface.", "molecules": ["silylene"], "series": [{"series": "addition to dangling bonds, as the site's atoms change (reaction: SiH₂(g) → SiH₂*; crystal: Si; face: (001)-2×1; cover of the other sites: none; site: neighbouring atoms of two dimers in one row)", "what_changes": "the site's atoms", "here": "at neighbouring atoms of two dimers in one row (bare Ge and bare Ge)"}, {"series": "addition to dangling bonds, as the site changes (reaction: SiH₂(g) → SiH₂*; crystal: Si; face: (001)-2×1; cover of the other sites: none; site's atoms: Ge and Ge)", "what_changes": "the site", "here": "at neighbouring atoms of two dimers in one row (bare Ge and bare Ge)"}, {"series": "addition to dangling bonds, as the reaction changes (crystal: Si; face: (001)-2×1; cover of the other sites: none; at neighbouring atoms of two dimers in one row (bare Ge and bare Ge))", "what_changes": "the reaction", "here": "SiH₂(g) → SiH₂*"}], "method": {"slab": "The slab has 7 atomic layers, and was built at the bulk's r²SCAN+rVV10 lattice constants. Its lowest two layers are held, as is the underside's ending of H. The top's reconstruction and cover were chosen, and weren't tested against others. For this record DFT relaxed all but the 64 held atoms of the slab's 144 (Ge₂Si₁₁₀H₃₂), in a periodic cell of 15.37 by 15.37 Å at 90° (2.36 nm²) that is 27.5 Å high.", "dft": "Plane-wave PAW DFT in our DFT code, with a cutoff of 510 eV (around which the plane waves fade out), the single k-point (0.25, 0.25), Gaussian smearing of 0.02 eV and a dipole correction. Each gas is one molecule in a box, at the same cutoff. Structures were converged on r²SCAN+rVV10's own forces, to 0.03 eV/Å unless a doubt says otherwise, by our optimiser, in which a learned potential only chooses the next point. Each energy is then a single point with a search for lower electronic states, magnetic ones included. The values in HSE06-D3(BJ), rev-vdW-DF2 and RPBE are such single points on r²SCAN+rVV10's structures, and not those methods' own minima or saddles. RPBE has no dispersion term, so can put a state that dispersion binds, as it does a large adsorbed molecule, far too high.", "search": "Paths were searched with the potential PET-MAD (PET-MAD-S 1.6, learned from r²SCAN without spin), with D3(BJ) added. From 1 choice of reacting atoms it relaxed 97 poses with the bonds half made, tried to climb from 6 of them to saddles, and drove the bonds from 10 other starts, and found 10 paths, repeats included. One of the lowest paths was then tried in DFT. A lower path, or another reaction altogether, may exist. Any barrier between the gas and the path's start wasn't searched for in DFT.", "zero_point_terms": "They are harmonic, from the vibrations of 10 atoms at and around the reacting bonds, with all the others held. Each is for r²SCAN+rVV10's own states, and needn't suit a method whose value is between others."}, "known_errors": ["This sort of step missed our check against measurements. Against the measured activation energy of acetylene's sticking on Si(001), with zero-point terms added and the lowest of our mechanisms, r²SCAN+rVV10 was 0.50 eV too low (311% of its size). On the same structures the error was 0.48 eV (302%) in HSE06-D3(BJ), 0.41 eV (255%) in rev-vdW-DF2, 0.01 eV (6%) in RPBE. An apparent activation energy of sticking is only a rough measure of the saddle's energy from the gas.", "In 94 random steps of this kind, a second search with two to four times the tries found a path more than 0.1 eV lower, or one with no barrier, in 6, where barriers averaged 1.0 eV. Six slower ones hadn't ended, and neither search can find a mechanism that wasn't among its routes.", "On our structures, mostly of non-metals, VASP's single points repeated 133 of r²SCAN+rVV10's barriers to 0.008 eV on average (1% of their mean size), and 159 reaction energies to 0.012 eV (1%). A finer k-mesh moved such values by under 0.01 eV on average (under 1%), and by 0.17 eV at most.", "Energies are electronic ones, extrapolated to no smearing, with no zero-point, thermal or entropy terms and no spin–orbit coupling. They hold for this slab and coverage, and the slab's size wasn't varied for this case."], "doubts": ["Some of these results are doubtful; see the notes after them."], "reacting_bonds": {"site_and_mechanism": "the Si atom bridges the two sites", "bonds_to_form": ["Si145–Ge11", "Si145–Ge15"]}, "outcome": "No barrier was found along this path. DFT followed it downhill to the reacted state. It starts 0.38 eV below the reactants apart, with the gas's nearest atom 3.8 Å from one of the surface's.", "values": [{"quantity": "barrier from the path's start to its end", "definition": "No saddle was found, in r²SCAN+rVV10. The other methods didn't test that.", "eV": {"r²SCAN+rVV10": 0.0}}, {"quantity": "reaction energy", "definition": "The energy of the path's end less that of the reactants apart. It's negative where the step releases energy. The product is the minimum in which this path ends, relaxed again from a start with unpaired spins, and may not be the lowest.", "eV": {"r²SCAN+rVV10": -3.26, "HSE06-D3(BJ)": -3.2, "rev-vdW-DF2": -2.63, "RPBE": -2.25}, "agreement": "The slab's 3 methods with dispersion agree on the sign, and span 0.63 eV, or 19% of r²SCAN+rVV10's value. RPBE, without dispersion, has the same sign as r²SCAN+rVV10.", "zero_point_term_to_add_eV": {"r²SCAN+rVV10": 0.16}}], "notes": ["HSE06-D3(BJ)'s values are less sure, since the program warned of the surface before the step and the path's end (dispersion reference change)."], "states": {"about": "All of these are r²SCAN+rVV10's, unless a key names another method. An atom's number is its place in the cell, and a bonded neighbour is any atom within about 1.3 times the sum of the covalent radii, which at a saddle can be a mere contact. Energies count from the surface before the step, with any arriving gas far away. Stiff vibrations are the harmonic ones above 1300 cm⁻¹, of the atoms around the reacting bonds alone. Bader's charges are left out where their basins were doubtful, and on a slab with covalent bonds between like atoms, where their signs can mislead. Löwdin's are on another scale, and are too positive by the electrons that their orbitals miss, as their mean shows. Atoms' moments are Hirshfeld's. A slab's gap and edges are those of the whole thin slab at its k-points, surface states and underside included, so they aren't the material's own. Those points omit Γ, so they can overstate even the slab's gap, and serve only to compare states. Where a molecule has no bound empty level, its LUMO is a state of its box. The dipole is the whole cell's, and is positive where its positive end is on top.", "in_order": [{"state": "the surface before the step", "is": "a minimum", "bonded_neighbours_Å": {"Ge11": "Si27 2.38, Si23 2.38, Si12 2.41", "Ge15": "Si16 2.45, Si27 2.46, Si31 2.46"}, "loewdin_charges_e": {"Ge11": 0.17, "Ge15": -0.16, "mean of all atoms": 0.04}, "gap_eV": {"r²SCAN+rVV10": 0.61, "HSE06-D3(BJ)": 0.99}, "band_edges_from_the_vacuum_eV": {"r²SCAN+rVV10": {"highest_filled": -5.33, "lowest_empty": -4.73}, "HSE06-D3(BJ)": {"highest_filled": -5.49, "lowest_empty": -4.51}}, "dipole_e_Å": -0.3}, {"state": "the arriving gas", "is": "a molecule of SiH₂", "stiff_vibrations_per_cm": [2040, 2044], "bonded_neighbours_Å": {"Si145": "H147 1.52, H146 1.52"}, "loewdin_charges_e": {"Si145": 0.29, "mean of all atoms": 0.05}, "homo_lumo_gap_eV": {"r²SCAN+rVV10": 2.58, "HSE06-D3(BJ)": 3.01}}, {"state": "the path's start", "is": "no minimum, but the point from which DFT's free relaxation began, as the potential's search placed it", "energy_eV": -0.38, "lengths_Å": {"Si145–Ge11": 4.13, "Si145–Ge15": 3.79}}, {"state": "the path's end", "is": "a minimum", "energy_eV": -3.26, "lengths_Å": {"Si145–Ge11": 2.45, "Si145–Ge15": 2.44}, "stiff_vibrations_per_cm": [2157, 2183], "bonded_neighbours_Å": {"Ge11": "Si27 2.40, Si12 2.44, Si145 2.45, Si23 2.45", "Ge15": "Si27 2.40, Si16 2.44, Si31 2.44, Si145 2.44", "Si145": "H146 1.49, H147 1.49, Ge15 2.44, Ge11 2.45"}, "loewdin_charges_e": {"Ge11": -0.1, "Ge15": -0.09, "Si145": 0.41, "mean of all atoms": 0.04}, "moments_muB": {"cell": 0.0, "Si16": -0.57, "Si12": 0.56}, "gap_eV": {"r²SCAN+rVV10": 0.54, "HSE06-D3(BJ)": 0.89}, "dipole_e_Å": -0.14}]}, "structures": {"about": "Positions in Å of the reacting groups and the atoms that hold them, with the vacuum along +z. The slab is periodic in its plane, so two bonded atoms may be printed a cell apart. The minima and saddles are r²SCAN+rVV10's.", "the path's start": "Ge11 8.66 7.68 14.73; Si12 11.01 7.69 15.33; Ge15 8.30 11.48 15.46; Si16 10.60 11.51 14.59; Si23 7.79 5.63 13.84; Si27 7.79 9.71 13.84; Si31 7.77 13.33 13.87; Si145 8.35 9.27 18.53; H146 9.60 9.57 19.36; H147 7.42 9.67 19.67", "the path's end": "Ge11 8.35 7.84 15.04; Si12 10.79 7.75 14.95; Ge15 8.41 11.32 15.05; Si16 10.84 11.51 14.92; Si23 7.77 5.74 13.91; Si27 7.86 9.60 13.48; Si31 7.74 13.36 13.88; Si145 7.60 9.60 16.57; H146 8.01 9.60 18.01; H147 6.11 9.63 16.50"}, "notes_on_the_results": {"doubts": ["A further relaxation, which began with an unpaired electron on each lone dangling bond, lowered the path's end by 0.14 eV in r²SCAN+rVV10, and the values use that form. The way to it wasn't calculated, and any other state with two such bonds may be too high by about as much.", "The single point of the arriving gas has a force of 0.24 eV/Å, where the run that made its structure had 0.01."]}, "run_times": ["relaxations with the learned potential PET-MAD and D3(BJ) (144 atoms): 35 s on 8 vCPUs (Intel Xeon).", "r²SCAN+rVV10 relaxation in our DFT code, with the learned potential PET-MAD choosing the steps, 4 runs (144 to 149 atoms): 87 to 711 s each on 16 vCPUs (AMD EPYC, Intel Xeon).", "r²SCAN+rVV10 single point in our DFT code, with a search for lower electronic states, 5 runs (144 to 147 atoms): 112 to 428 s each on 16 vCPUs (AMD EPYC).", "search for the step's paths with the learned potential PET-MAD and D3(BJ) (147 atoms): 1,772 s on 16 vCPUs (Intel Xeon).", "r²SCAN+rVV10 relaxation of a molecule in our DFT code, with the learned potential PET-MAD choosing the steps (3 atoms): 16 s on 8 vCPUs (AMD EPYC).", "r²SCAN+rVV10 single point of a molecule in our DFT code, with a search for lower electronic states (3 atoms): 55 s on 8 vCPUs (AMD EPYC).", "r²SCAN+rVV10 search for saddles and their ends in our DFT code, with the learned potential PET-MAD choosing the steps (147 atoms): 403 s on 16 vCPUs (AMD EPYC).", "rev-vdW-DF2 single point of a molecule in our DFT code, with a search for lower electronic states (3 atoms): 14 s on 8 vCPUs (AMD EPYC).", "RPBE single point of a molecule in our DFT code, with a search for lower electronic states (3 atoms): 8 s on 8 vCPUs (AMD EPYC).", "HSE06-D3(BJ) single point of a molecule in our DFT code, with a search for lower electronic states (3 atoms): 20 s on 8 vCPUs (AMD EPYC).", "rev-vdW-DF2 single point in our DFT code, with a search for lower electronic states, 2 runs (144 to 147 atoms): 62 to 247 s each on 16 vCPUs (AMD EPYC).", "RPBE single point in our DFT code, with a search for lower electronic states, 2 runs (144 to 147 atoms): 46 to 639 s each on 16 vCPUs (AMD EPYC, Intel Xeon).", "HSE06-D3(BJ) single point in our DFT code, with a search for lower electronic states (144 atoms): 23 s on one H200.", "HSE06-D3(BJ) single point in our DFT code, with a search for lower electronic states (147 atoms): 554 s on 16 vCPUs (AMD EPYC).", "r²SCAN+rVV10 force constants by finite differences in our DFT code, 2 runs (144 to 147 atoms): 535 to 2,758 s each on 16 vCPUs (AMD EPYC).", "r²SCAN+rVV10 force constants by finite differences in our DFT code (3 atoms): 43 s on 8 vCPUs (AMD EPYC)."]}